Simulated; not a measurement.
{"formula": "Sr2CoRhO6", "space_group": "C2/m", "property": "magnetic ground state among collinear orders", "method": {"name": "r²SCAN+U (U = 2.3 eV on Co)", "program": "dft", "known_error": "On oxides and halides with a U in our tests, it told rightly whether a magnet has a net moment or is an antiferromagnet in 158 of 184, missed measured ordered moments by 0.3 μB on average, and gave an order to 10 of 11 that really have none. Its competing phases and elements may have used any of our builds. Put on one zero, their energies agreed within 0.13 meV per atom in nine of ten, but about one magnetic run in fifty ended in another state."}, "notes": ["The moments are spins alone, and a site's is that within a sphere whose radius is about 0.4 of its atom's shortest bond. That holds only a third to three quarters of a 4d or 5d ion's spin.", "A label such as O1 counts that element's sites, in the structure's order."], "caution": "Some of these results are doubtful; see the notes after them.", "structure": {"cell": {"a": 9.454, "b": 5.559, "c": 5.615, "beta": 126.04}, "sites": [["Sr", "4i", 0.2499, 0, 0.7499], ["Co", "2a", 0, 0, 0], ["Rh", "2d", 0, 0.5, 0.5], ["O", "4i", 0.2451, 0, 0.2001], ["O", "8j", 0.0236, 0.2546, 0.28]], "relaxed_in": "r²SCAN+U (U = 2.3 eV on Co)", "starting_structure": "a calculated one from the Alexandria database"}, "values": {"magnetic_order": "ferromagnetic", "kind_of_order_is_decided_in_this_method": false, "net_moment_μB_per_formula_unit": 6.0, "magnetisation_T": 0.59, "site_moments_μB": {"Co": 2.9, "Rh": 1.04, "O1": 0.26, "O2": 0.24}, "spin_polarisation_at_fermi_level_percent": -100, "whole_band_gap_of_the_insulating_spin_eV": 2.11, "list_of_orders": [{"order": "parallel spins", "energy_meV_per_magnetic_atom": 0}, {"order": "spins opposed in half of the Co–Rh pairs at 3.82 Å, none at 3.95 Å and none of the Co–Co pairs at 5.56 Å", "energy_meV_per_magnetic_atom": 15.0}, {"order": "spins opposed in none of the Co–Rh pairs at 3.82 Å, half at 3.95 Å and none of the Co–Co pairs at 5.56 Å", "energy_meV_per_magnetic_atom": 24}]}, "ground_state": {"method": "r²SCAN+U", "program": "dft", "energy_above_hull_meV_per_atom": 0}, "notes_on_the_results": {"notes": ["By their coarse meshes of k-points, the list's energies can be several meV off.", "The polarisation is averaged over about 0.1 eV, and is negative since it favours the minority spin.", "The crystal's relaxation began in space group P2_1/c with 20 atoms in the primitive cell, and ended within 0.03 Å of the higher symmetry of space group C2/m.", "The pairs that O bridges at over 140° are Co–O–Rh at 3.82 Å (165°) and 3.95 Å (170°).", "This is the lowest state found from 19 collinear starts. The list's distances and energies, per Co or Rh atom, are from rougher runs with fewer k-points, on the structure relaxed from parallel spins. With the two compared states relaxed and with the full k-points, the best other state lies 9.1 meV per Co or Rh atom higher. The best other state turns over less often than the simplest orders do, as with two layers up and two down, or unevenly, as with one spin in four. Against parallel spins, the lowest of the simplest lies at +30 meV per Co or Rh atom with the full k-points. The list leaves out further states, from +24 up.", "The electrons with a U may settle in several states, and this is the lowest that a search found in this cell.", "It is a half-metal, with its gap in the majority spin.", "The crystal comes out as a metal with its U, which suits insulators: a U favours moments, and an order of charges or orbitals that would open a gap can be missed.", "The ground state leaves out spin–orbit coupling, which is strong on Rh, and can change or remove the moments, and with them the order and any gap."]}}